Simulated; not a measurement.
{"formula": "LiBeAs", "space_group": "P4/nmm", "property": "Bader charges", "method": {"name": "r²SCAN, with Bader's analysis of the density", "program": "our DFT code", "known_error": "In our tests on over 100 crystals, our DFT code's and VASP's mean charges of an element differed by 0.01 e in the median, and by about 0.3 e at most, in perchlorates, where our DFT code's match a calculation with all the electrons."}, "notes": ["A Bader charge is not an oxidation state: in a salt it's usually smaller, and in an alloy it also counts how the atoms share the space.", "Our own script averages the atoms' charges, and gives any maximum of the density on a bond between two like atoms of a non-metal or metalloid to those atoms.", "The remaining notes are on the crystal's structure and ground state.", "The gap in r²SCAN is typically 20 to 30% too narrow, by our tests."], "caution": "The crystal's structure or ground state is in some doubt; see the notes after the results.", "structure": {"origin_choice": 2, "cell": {"a": 3.738, "c": 6.193}, "sites": [["Li", "2c", 0.25, 0.25, 0.3494], ["Be", "2a", 0.75, 0.25, 0], ["As", "2c", 0.25, 0.25, 0.7776]], "relaxed_in": "r²SCAN", "starting_structure": "a measured one from the Crystallography Open Database"}, "values": {"mean_charges_e": {"Li": 0.89, "Be": 1.57, "As": -2.45}, "mean_basin_volumes_Å3": {"Li": 3.7, "Be": 2.6, "As": 37.0}}, "ground_state": {"method": "r²SCAN", "program": "our DFT code", "energy_above_hull_meV_per_atom": 0, "magnetic_order": "none"}, "notes_on_the_results": {"notes": ["The remaining notes are on the crystal's structure and ground state.", "Learned potentials relaxed some other structures of this formula and put them higher, and DFT didn't calculate them, so one may still be lower."]}, "run_times": {"this_property": ["Our DFT code, r²SCAN single point with Bader charges (6 atoms, 392 k-points): 4 s on 4 vCPUs (AMD EPYC)."]}}